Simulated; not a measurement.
{"formula": "BaSr2Ge3O9", "space_group": "P-1", "property": "band gap under pressure", "method": {"name": "r²SCAN, from cells of slightly less and more volume with the shape and atoms relaxed, at 0 K", "program": "dft", "known_error": "In our tests of r²SCAN on nine mostly stiff crystals without moments, the gap's dE/d ln V was on average 1.0 eV from the measured one and its dE/dP 7 meV per GPa, though a soft crystal's error per GPa can be many times that."}, "notes": ["The remaining notes are on the crystal's structure and ground state.", "The gap in r²SCAN is typically 20 to 30% too narrow, by our tests."], "structure": {"cell": {"a": 7.096, "b": 7.099, "c": 10.084, "alpha": 70.09, "beta": 82.9, "gamma": 76.97}, "sites": [["Ba", "2i", 0.0629, 0.1913, 0.1487], ["Sr", "2i", 0.2653, 0.7451, 0.4965], ["Sr", "2i", 0.433, 0.5642, 0.1699], ["Ge", "2i", 0.0951, 0.3472, 0.7849], ["Ge", "2i", 0.2284, 0.2225, 0.5169], ["Ge", "2i", 0.4412, 0.9821, 0.8024], ["O", "2i", 0.0323, 0.3049, 0.6322], ["O", "2i", 0.1002, 0.599, 0.1056], ["O", "2i", 0.1167, 0.1473, 0.4077], ["O", "2i", 0.2257, 0.0975, 0.884], ["O", "2i", 0.234, 0.5308, 0.7472], ["O", "2i", 0.3515, 0.9864, 0.6408], ["O", "2i", 0.3753, 0.3979, 0.4452], ["O", "2i", 0.3795, 0.8746, 0.239], ["O", "2i", 0.4765, 0.2624, 0.0906]], "relaxed_in": "r²SCAN", "starting_structure": "a calculated one from the Open Quantum Materials Database"}, "values": {"gap_slope_with_pressure_meV_per_GPa": 41.3, "gap_slope_with_log_volume_eV": -2.82, "least_direct_gap_slope_with_log_volume_eV": -2.82, "hydrostatic_bulk_modulus_GPa": 68.3}, "ground_state": {"method": "r²SCAN", "program": "dft", "energy_above_hull_meV_per_atom": 0, "band_gap_eV": 4.0, "magnetic_order": "none"}, "notes_on_the_results": {"notes": ["With 2% less and more volume (steps of 0.02 in ln V), and the shape and atoms relaxed, the pressure changes by +1.43 and −1.30 GPa, which is a bulk modulus of 68.3 GPa. Each 1% of volume changes a by 0.37%, b by 0.34% and c by 0.29%, and the angles too.", "The r²SCAN gap changes by +58 meV when squeezed and by −55 meV when stretched, so dE/d ln V is −2.82 eV and dE/dP is 41.3 meV per GPa.", "The gap stays direct, so the least direct gap has nearly the same slope."]}, "run_times": {"this_property": ["r²SCAN relaxation in a fixed cell, 9 runs (30 atoms, 90 k-points): from 39 s (3 steps) to 2.5 min (6 steps) on 16 vCPUs, summing to 14 min.", "r²SCAN single point with band energies, 3 runs (30 atoms, 24 k-points, bands at 52 k-points): 30 to 36 s each on 16 vCPUs (Intel Xeon), summing to 96 s.", "Together these used 4.2 vCPU-hours."]}}